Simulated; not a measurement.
{"formula": "La4As2PSe", "space_group": "P2/m", "property": "orbital make-up of the electronic states", "method": {"name": "r²SCAN+rVV10, with Löwdin's projections of the states", "program": "our DFT code", "known_error": "In our tests on 61 crystals, our DFT code and VASP agreed within 0.05 eV on a centre and 1 point on a share nine times in ten, but another choice of orbitals often changes a share by 10 to 60% of itself, and typically moves a centre by 0.1 eV, or by 0.3 for an early metal's d and 0.7 for a metal's p."}, "notes": ["Our DFT code projects the states on free atoms' orbitals, made orthogonal by Löwdin's method, and our own script averages over energy, so counts and shares are approximate.", "A shell's centre is the mean energy of the middle 80% of its filled states, over all its element's atoms, and its marks are the means around their 10% and 90% points. Its count includes its share of the bonds, so a formally empty shell has one too.", "Energies are from the Fermi level, and states are counted down to −12 eV, or −17 for La 5d, As 4s, As 4p, P 3p and Se 4p. A shell may have gaps between its marks, so its centre is a mean and needn't be a level. Weight in a distant band can pull a mark far out, and the centre too.", "Densities of states are of both spins, and are converged to about 5%, except beside narrow peaks and in dips. Those at the Fermi level are averaged over about 0.1 eV, so beside a steep edge they take in its tail.", "The rest of the states lies in shells that aren't named, such as most elements' outer s, or in no orbital, as between the atoms. Most metals' empty p shells aren't projected on, so their neighbours' counts and shares take in part of that weight.", "The d shell of La is wide enough to take in part of the neighbours' states, so its weight in the filled states and at the Fermi level can be too high.", "The f shell of La is empty in the free atom, so its count is mixed in from other states, and its weight in the filled states and at the Fermi level depends much on the projection.", "These states are calculated without spin–orbit coupling, which would split Se 4p."], "structure": {"cell": {"a": 7.482, "b": 4.326, "c": 7.5, "beta": 109.44}, "sites": [["La", "2m", 0.2516, 0, 0.7561], ["La", "2n", 0.2467, 0.5, 0.2425], ["As", "1a", 0, 0, 0], ["As", "1f", 0, 0.5, 0.5], ["P", "1e", 0.5, 0.5, 0], ["Se", "1g", 0.5, 0, 0.5]], "relaxed_in": "r²SCAN+rVV10", "starting_structure": "a calculated one from the Alexandria database"}, "values": {"filled_shells": {"La 5d": {"electrons_per_atom": 1.9, "centre_eV": null, "lower_mark_eV": null, "upper_mark_eV": -1.0}, "La 4f": {"electrons_per_atom": 0.2, "centre_eV": -2.17, "lower_mark_eV": -5.0, "upper_mark_eV": -0.7}, "As 4s": {"electrons_per_atom": 1.5, "centre_eV": -10.35, "lower_mark_eV": -10.5, "upper_mark_eV": -10.0}, "As 4p": {"electrons_per_atom": 3.8, "centre_eV": -2.34, "lower_mark_eV": -3.2, "upper_mark_eV": -1.7}, "P 3p": {"electrons_per_atom": 3.8, "centre_eV": -2.41, "lower_mark_eV": -3.2, "upper_mark_eV": -1.6}, "Se 4p": {"electrons_per_atom": 4.5, "centre_eV": -4.09, "lower_mark_eV": -4.5, "upper_mark_eV": -2.8}}, "states_at_the_fermi_level_per_eV_per_atom": 0.26, "mean_states_per_eV_per_atom_in_ranges_from_the_fermi_level": {"−1.5 to 0 eV": 0.13, "−0.3 to 0 eV": 0.22, "0 to 0.3 eV": 0.34, "0 to 1.5 eV": 0.61}, "shares_at_the_fermi_level_percent": {"La 5d": 74, "La 4f": 11, "As 4p": 6, "P 3p": 3, "Se 4p": 2, "the rest": 4}, "states_at_the_fermi_level_per_eV_per_atom_of_its_element": {"La 5d": 0.38, "La 4f": 0.055, "As 4s": 0.001, "As 4p": 0.063, "P 3p": 0.064, "Se 4p": 0.039}}, "ground_state": {"method": "r²SCAN+rVV10", "program": "our DFT code", "energy_above_hull_meV_per_atom": 6, "magnetic_order": "none"}, "notes_on_the_results": {"notes": ["Part of La 5d lies far down, among the s bands, which pull its lower mark down to −8.4 eV, and can pull its centre too, which comes out at −3.00 eV, so neither is given as a value.", "Within 1.5 eV of the Fermi level the density of states, per eV and atom and averaged over about 0.1 eV, is highest (1.16) at the upper end of that range. Within 1.5 eV of the Fermi level it is lowest (0.012) at −0.95 eV."]}, "run_times": {"this_property": ["Our DFT code, r²SCAN+rVV10 single point with density of states (8 atoms, 200 k-points, 1,500-point k-mesh for the density of states): 40 s on 16 vCPUs (AMD EPYC)."]}}